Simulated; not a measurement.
{"formula": "C18H18AuN6NaO2S6", "space_group": "P-1", "property": "band gap under pressure", "method": {"name": "r²SCAN+rVV10, from cells of slightly less and more volume with the shape and atoms relaxed, at 0 K", "program": "dft", "known_error": "In our tests of r²SCAN on nine mostly stiff crystals without moments, the gap's dE/d ln V was on average 1.0 eV from the measured one and its dE/dP 7 meV per GPa, though a soft crystal's error per GPa can be many times that."}, "notes": ["Its molecules, chains or layers are only weakly bound to one another, so the modulus, and any slope per GPa, is rough.", "The slopes leave out spin–orbit coupling, which can change them.", "The remaining notes are on the crystal's structure and ground state.", "In our tests on compounds of Rh, Ir, Pd, Pt or Au with oxygen or a halogen, the gap in r²SCAN+rVV10 was typically 30 to 50% narrower than HSE06's, which may itself be too wide."], "caution": "Some of these results are doubtful; see the notes after them.", "structure": {"cell": {"a": 8.453, "b": 8.46, "c": 9.099, "alpha": 104, "beta": 95.68, "gamma": 101.73}, "sites": [["Na", "1a", 0, 0, 0], ["Au", "1b", 0, 0, 0.5], ["C", "2i", 0.0437, 0.5334, 0.7912], ["C", "2i", 0.0563, 0.3714, 0.7274], ["C", "2i", 0.1465, 0.6268, 0.9288], ["C", "2i", 0.1667, 0.2974, 0.8034], ["C", "2i", 0.2615, 0.5539, 0.0012], ["C", "2i", 0.2701, 0.3882, 0.9371], ["C", "2i", 0.2811, 0.2238, 0.3067], ["C", "2i", 0.4382, 0.7553, 0.7415], ["C", "2i", 0.4998, 0.2987, 0.5229], ["O", "2i", 0.2195, 0.1737, 0.17], ["N", "2i", 0.1565, 0.7876, 0.004], ["N", "2i", 0.3547, 0.6601, 0.1293], ["N", "2i", 0.4405, 0.2558, 0.36], ["H", "2i", 0.04, 0.4103, 0.2651], ["H", "2i", 0.2061, 0.2461, 0.3985], ["H", "2i", 0.3541, 0.3327, 0.9932], ["H", "2i", 0.3523, 0.6333, 0.7174], ["H", "2i", 0.3695, 0.8472, 0.7232], ["H", "2i", 0.3999, 0.3132, 0.5881], ["H", "2i", 0.4045, 0.5854, 0.4424], ["H", "2i", 0.447, 0.8001, 0.4497], ["H", "2i", 0.4992, 0.793, 0.8598], ["S", "2i", 0.0629, 0.7387, 0.4507], ["S", "2i", 0.1724, 0.0866, 0.7334], ["S", "2i", 0.2994, 0.8344, 0.151]], "relaxed_in": "r²SCAN+rVV10", "starting_structure": "a measured one from the Crystallography Open Database"}, "values": {"gap_slope_with_pressure_meV_per_GPa": -41.6, "gap_slope_with_log_volume_eV": 0.5, "least_direct_gap_slope_with_log_volume_eV": 0.5, "hydrostatic_bulk_modulus_GPa": 12.0}, "ground_state": {"method": "r²SCAN+rVV10", "program": "dft", "energy_above_hull_meV_per_atom": 202, "band_gap_eV": 1.54, "band_gap_with_spin_orbit_eV": 1.56, "magnetic_order": "none"}, "notes_on_the_results": {"notes": ["With 2% less and more volume (steps of 0.02 in ln V), and the shape and atoms relaxed, the pressure changes by +0.26 and −0.22 GPa, which is a bulk modulus of 12.0 GPa. Each 1% of volume changes a by 0.24%, b by 0.64% and c by 0.19%, and the angles too.", "The r²SCAN+rVV10 gap changes by −9 meV when squeezed and by +11 meV when stretched, so dE/d ln V is 0.50 eV and dE/dP is −41.6 meV per GPa.", "The gap stays direct, so the least direct gap has nearly the same slope.", "A slope of under 1 eV in the volume is within the method's error, so even its sign is unsure."]}, "run_times": {"this_property": ["r²SCAN+rVV10 relaxation in a fixed cell, 11 runs (52 atoms, 75 k-points): from 29 s (1 step) to 2.1 min (11 steps) on 16 vCPUs (AMD EPYC), summing to 16 min.", "r²SCAN+rVV10 single point with band energies, 3 runs (52 atoms, 18 k-points, bands at 61 k-points): 20 to 24 s each on 16 vCPUs (AMD EPYC), summing to 68 s.", "Together these used 4.6 vCPU-hours."]}}